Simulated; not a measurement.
{"material": "amorphous SiO₂/largely crystalline HfO₂ with an oxide layer of 75% Ce and 25% Gd", "family": "dipole layers between amorphous silica and largely crystalline hafnia", "design": {"dopant": "Ce", "codopant": "Gd", "share": 25}, "added_cations_1e14_per_cm2": {"Ce": 5.44, "Gd": 1.81}, "method": "Learned potentials made this structure. NEP89 quenched the two films, and PET-MAD relaxed them, and then, with every mass set to 25 u, melted the middle of the stack at 5000 K, held it at 3200 K for 4.5 ps, cooled it to 1400 K in 9 ps and then to 100 K, and relaxed it. r²SCAN in VASP at 420 eV (PAW, Γ point, dipole correction) then relaxed it for up to 12 steps, towards 0.12 eV/Å. Atoms tagged 0 stayed where the potentials put them, and those tagged 2 moved as one body. A threshold shift is the vacuum step of a blank, which is the same stack with a layer of HfO₂, less this stack's. The learned potential is poor for open 4f shells, so it melted Y in place of Gd, and only the DFT relaxation tells the two apart. There Gd is trivalent, with its 4f electrons held in the core, so their levels are left out of the gap. Our DFT code has no PAW file of Eu, Gd or Yb with 4f in the core, so VASP calculated these cells. The undoped ones are our DFT code's.", "check_against_measurements": "This method missed its check: for six elements, differences between mean shifts were 0.32 V off, where 0.25 was allowed and predicting no change gives 0.44. That supports a large change's direction, and not its size. The other quantities are unchecked. No measured shift was compared for Ce. Measured with Gd alone, in other stacks: about −0.35 V from a cap of unknown dose, though +0.11 V without the gate's silicon overlayer (Caraveo-Frescas et al., Applied Physics Letters, 2012).", "limits": "There is no silicon channel, gate metal or fixed charge, and the layer was put at the interface by hand. The potentials have no explicit long-range electrostatics. PET-MAD's energies favour large dipoles more than r²SCAN's do, so it probably exaggerates differences between layers. The slab's free faces can set its gap. The melt's height is fixed by an assumed volume for each oxide, which the added thickness mostly repeats.", "note": "This is one small glass. Its step scatters from glass to glass by 0.6 to 1.2 V, depending on the layer, so only the mean of many is a prediction. A state's shares are of its weight inside VASP's PAW spheres, and another division would give other shares.", "zero_of_the_shifts": "The blank only adds HfO₂ to HfO₂, which should shift nothing, yet its vacuum step lies 0.26 ± 0.05 V from that of the stack with no layer, for an unknown cause. So the zero of these shifts is unsure by about that much, and those from the blank were mostly more negative than the measured ones.", "threshold_shift_of_all_cells_V": {"mean": -0.508, "standard_error": 0.065, "cells": 121, "mean_from_the_stack_with_no_layer": -0.233}, "r2SCAN": {"vacuum_step_hafnia_less_silica_eV": -0.772, "slab_gap_eV": 1.561, "highest_filled_state_shares": {"Si": 0.0, "O": 0.91, "Hf": 0.08, "Ce": 0.02, "Gd": 0.0}, "lowest_empty_state_shares": {"Si": 0.0, "O": 0.02, "Hf": 0.0, "Ce": 0.98, "Gd": 0.0}, "threshold_shift_V": -0.476, "largest_force_left_eV_per_angstrom": 0.313, "dopants": {"Ce": {"effective_coordination_number": 5.15, "oxygen_bond_angstrom": 2.252, "share_of_its_oxygens_on_Si": 0.33, "share_of_its_oxygens_on_Hf": 0.63}, "Gd": {"effective_coordination_number": 5.57, "oxygen_bond_angstrom": 2.312, "share_of_its_oxygens_on_Si": 0.55, "share_of_its_oxygens_on_Hf": 0.36}}, "Si_O_Si_bridges": 42, "oxygens_on_one_Si": 12, "O_O_bonds": 0}, "structure_from_the_learned_potentials": {"cell_angstrom": [10.5, 10.5, 29.0], "elements": "Si O O O O O O Si O Si O O Si O Si Si O O O O O O O Si O Si Si Si O Si O O Si O Si O O O Si Si O O O O O O Si Si O O O O O O Si Si O O O O O Si Si O O O O Si O Si O Si Hf O O Hf O O Hf Hf Hf O O Hf O O Hf O O O O O O Hf Hf O O Hf O O O O O O O O Hf O O Hf O O Hf Hf O O Hf O O O O O O Hf O Hf O O O Hf O O O Hf Hf Hf Hf O O O O O Hf Hf Ce O O Ce O O O Ce Ce Gd O O O Ce O O O O Ce O Gd O O", "tags": "11101010101011101001100101010110001111101001011000011100110100110100000121111222111222112121221211121112111222122122121122212111121221212121222211111111111111111111111", "positions_angstrom": [[7.679, 3.674, 13.459], [3.927, 7.162, 10.019], [2.609, 9.135, 11.506], [4.388, 4.452, 5.996], [3.928, 0.159, 13.746], [7.135, 4.186, 5.929], [2.353, 1.916, 11.981], [8.097, 5.47, 6.304], [8.348, 2.746, 14.603], [2.338, 1.19, 5.74], [6.474, 1.552, 9.727], [5.652, 2.505, 7.373], [5.436, 7.531, 9.566], [6.711, 6.542, 9.882], [9.26, 4.979, 11.314], [0.326, 8.301, 8.365], [10.403, 8.858, 11.648], [5.387, 7.601, 7.974], [7.51, 8.94, 6.907], [7.337, 2.619, 12.254], [5.057, 6.268, 15.194], [2.685, 3.723, 7.708], [7.8, 0.941, 7.498], [1.71, 5.2, 11.796], [9.202, 10.196, 5.352], [6.277, 1.787, 11.332], [0.176, 9.542, 5.683], [6.367, 9.246, 11.782], [9.549, 5.746, 5.603], [3.395, 2.757, 11.061], [8.162, 4.424, 10.214], [5.148, 8.707, 5.712], [6.307, 1.23, 8.145], [0.181, 9.492, 7.297], [2.562, 7.921, 10.471], [6.403, 9.108, 18.212], [9.485, 8.376, 9.298], [5.707, 8.933, 10.336], [7.338, 5.254, 9.063], [5.132, 10.328, 5.968], [6.478, 0.342, 12.028], [1.743, 5.409, 5.768], [5.978, 4.854, 8.21], [1.7, 6.723, 11.17], [0.517, 6.892, 7.575], [2.935, 4.313, 11.187], [4.474, 9.188, 14.17], [0.481, 6.482, 6.001], [0.49, 7.967, 5.215], [2.345, 2.781, 5.283], [3.814, 0.568, 5.423], [2.189, 0.0, 15.883], [1.678, 8.544, 9.225], [1.818, 5.55, 13.375], [2.765, 4.144, 6.138], [6.256, 7.944, 6.643], [9.658, 1.129, 11.45], [7.73, 6.07, 15.985], [8.501, 5.274, 7.88], [4.898, 2.557, 11.628], [6.557, 0.323, 5.305], [7.849, 10.387, 6.236], [6.356, 5.366, 15.487], [0.314, 4.507, 11.275], [1.267, 0.123, 5.111], [1.012, 2.109, 9.431], [5.297, 0.058, 7.594], [2.272, 2.344, 8.453], [1.971, 1.234, 7.324], [5.749, 4.013, 6.819], [7.004, 6.656, 6.024], [9.206, 8.134, 10.9], [10.002, 2.08, 23.454], [9.877, 7.766, 19.909], [2.159, 3.959, 20.22], [10.485, 5.697, 19.805], [9.858, 10.439, 19.813], [3.604, 3.829, 23.881], [2.162, 7.327, 22.359], [4.753, 5.577, 23.447], [9.656, 6.482, 16.666], [5.457, 1.288, 17.268], [4.715, 0.094, 19.764], [10.0, 5.579, 23.463], [6.002, 5.578, 21.862], [6.044, 0.327, 23.828], [4.211, 3.14, 17.116], [3.238, 4.916, 17.338], [8.853, 7.33, 23.889], [3.354, 8.604, 19.12], [8.856, 0.336, 23.889], [8.109, 3.016, 17.721], [8.854, 3.828, 23.884], [4.751, 9.075, 23.453], [8.426, 9.091, 19.215], [0.752, 9.072, 21.877], [8.783, 5.707, 18.588], [9.582, 2.951, 16.347], [2.982, 7.48, 16.841], [0.795, 3.831, 23.827], [0.06, 1.95, 17.937], [10.119, 3.53, 19.83], [1.804, 7.11, 20.255], [3.28, 9.076, 22.065], [7.206, 7.678, 20.223], [4.94, 6.591, 19.174], [1.407, 2.297, 19.536], [8.531, 2.08, 22.065], [0.796, 0.329, 23.827], [7.417, 7.329, 22.356], [10.314, 4.685, 15.996], [3.604, 7.327, 23.88], [10.003, 9.079, 23.464], [2.972, 6.542, 18.582], [8.53, 9.081, 22.078], [3.276, 5.578, 22.064], [8.861, 1.961, 19.26], [0.759, 2.078, 21.872], [5.055, 3.464, 19.032], [7.37, 0.583, 20.147], [0.75, 5.582, 21.876], [3.283, 2.076, 22.071], [6.045, 3.834, 23.828], [5.69, 1.76, 19.849], [3.605, 0.325, 23.884], [5.34, 8.561, 19.826], [6.481, 4.506, 14.095], [9.067, 8.348, 17.44], [7.38, 3.383, 20.188], [7.418, 0.33, 22.361], [1.164, 9.455, 17.886], [8.529, 5.58, 22.074], [6.044, 7.324, 23.823], [6.729, 10.337, 16.615], [7.415, 3.831, 22.356], [0.996, 9.086, 19.831], [4.751, 2.078, 23.46], [0.793, 10.47, 13.375], [6.005, 2.084, 21.877], [8.393, 0.339, 17.74], [0.794, 7.33, 23.837], [6.005, 9.074, 21.87], [2.166, 3.827, 22.355], [2.168, 0.326, 22.356], [2.982, 6.026, 15.341], [2.868, 1.94, 18.108], [7.884, 8.718, 11.627], [10.274, 9.928, 16.356], [8.158, 10.218, 15.147], [9.267, 6.564, 11.148], [3.365, 3.057, 15.287], [0.907, 0.451, 10.928], [2.326, 1.443, 14.271], [1.253, 8.26, 13.275], [1.956, 0.402, 20.247], [5.596, 8.665, 13.066], [10.493, 1.523, 15.216], [3.354, 10.173, 17.574], [8.76, 4.663, 12.809], [0.146, 7.761, 15.326], [0.819, 6.139, 18.074], [3.515, 2.171, 9.532], [6.75, 5.007, 18.816], [5.923, 4.354, 16.713], [9.086, 0.865, 13.52], [3.252, 8.1, 14.17], [5.148, 9.411, 15.655]]}, "structure_after_r2SCAN": {"cell_angstrom": [10.5, 10.5, 29.0], "elements": "Si O O O O O O Si O Si O O Si O Si Si O O O O O O O Si O Si Si Si O Si O O Si O Si O O O Si Si O O O O O O Si Si O O O O O O Si Si O O O O O Si Si O O O O Si O Si O Si Hf O O Hf O O Hf Hf Hf O O Hf O O Hf O O O O O O Hf Hf O O Hf O O O O O O O O Hf O O Hf O O Hf Hf O O Hf O O O O O O Hf O Hf O O O Hf O O O Hf Hf Hf Hf O O O O O Hf Hf Ce O O Ce O O O Ce Ce Gd O O O Ce O O O O Ce O Gd O O", "tags": "11101010101011101001100101010110001111101001011000011100110100110100000121111222111222112121221211121112111222122122121122212111121221212121222211111111111111111111111", "positions_angstrom": [[7.805, 3.432, 13.44], [3.925, 7.021, 9.942], [2.694, 8.953, 11.485], [4.388, 4.452, 5.996], [4.005, -0.127, 13.696], [7.135, 4.186, 5.929], [2.47, 1.77, 11.969], [8.097, 5.47, 6.304], [8.571, 2.48, 14.502], [2.338, 1.19, 5.74], [6.499, 1.489, 9.723], [5.652, 2.505, 7.373], [5.434, 7.454, 9.556], [6.721, 6.496, 9.884], [9.232, 4.902, 11.306], [0.326, 8.301, 8.365], [10.458, 8.728, 11.683], [5.387, 7.601, 7.974], [7.51, 8.94, 6.907], [7.442, 2.451, 12.193], [5.341, 6.08, 15.216], [2.685, 3.723, 7.708], [7.8, 0.941, 7.498], [1.687, 5.109, 11.694], [9.202, 10.196, 5.352], [6.298, 1.706, 11.321], [0.176, 9.542, 5.683], [6.391, 9.163, 11.775], [9.549, 5.746, 5.603], [3.442, 2.674, 11.034], [8.141, 4.351, 10.2], [5.148, 8.707, 5.712], [6.307, 1.23, 8.145], [0.181, 9.492, 7.297], [2.578, 7.801, 10.392], [6.572, 8.693, 18.144], [9.515, 8.332, 9.321], [5.674, 8.831, 10.366], [7.346, 5.217, 9.062], [5.132, 10.328, 5.968], [6.367, 0.254, 12.015], [1.743, 5.409, 5.768], [5.978, 4.854, 8.21], [1.661, 6.594, 10.993], [0.517, 6.892, 7.575], [2.922, 4.211, 11.141], [4.603, 8.944, 14.165], [0.481, 6.482, 6.001], [0.49, 7.967, 5.215], [2.345, 2.781, 5.283], [3.814, 0.568, 5.423], [2.304, -0.326, 15.823], [1.701, 8.55, 9.198], [1.834, 5.503, 13.263], [2.765, 4.144, 6.138], [6.256, 7.944, 6.643], [9.783, 0.957, 11.382], [7.997, 5.742, 15.85], [8.501, 5.274, 7.88], [4.961, 2.562, 11.589], [6.557, 0.323, 5.305], [7.849, 10.387, 6.236], [6.567, 5.082, 15.516], [0.282, 4.428, 11.217], [1.267, 0.123, 5.111], [1.046, 2.099, 9.462], [5.297, 0.058, 7.594], [2.272, 2.344, 8.453], [1.971, 1.234, 7.324], [5.749, 4.013, 6.819], [7.004, 6.656, 6.024], [9.242, 8.066, 10.919], [10.206, 1.616, 23.302], [10.027, 7.299, 19.845], [2.327, 3.514, 20.094], [10.644, 5.264, 19.704], [10.036, 9.964, 19.69], [3.808, 3.365, 23.729], [2.366, 6.864, 22.207], [4.956, 5.113, 23.295], [9.855, 6.123, 16.592], [5.719, 0.975, 17.411], [4.887, -0.317, 19.705], [10.204, 5.116, 23.311], [6.206, 5.114, 21.71], [6.248, -0.137, 23.677], [4.439, 2.863, 17.119], [3.446, 4.582, 17.229], [9.056, 6.867, 23.738], [3.584, 8.191, 18.93], [9.06, -0.128, 23.737], [8.285, 2.522, 17.603], [9.057, 3.364, 23.733], [4.955, 8.611, 23.301], [8.573, 8.64, 19.169], [0.956, 8.609, 21.726], [8.953, 5.269, 18.498], [9.756, 2.602, 16.273], [3.036, 7.082, 16.672], [0.999, 3.367, 23.676], [0.24, 1.505, 17.845], [10.292, 3.101, 19.714], [2.001, 6.7, 20.124], [3.484, 8.612, 21.913], [7.339, 7.153, 20.076], [5.05, 6.183, 19.12], [1.559, 1.864, 19.456], [8.735, 1.617, 21.914], [1.0, -0.134, 23.676], [7.621, 6.866, 22.204], [10.496, 4.325, 15.931], [3.808, 6.864, 23.728], [10.207, 8.615, 23.313], [3.088, 6.182, 18.432], [8.734, 8.618, 21.926], [3.48, 5.114, 21.912], [9.025, 1.549, 19.147], [0.962, 1.615, 21.72], [5.218, 3.123, 19.049], [7.56, 0.129, 20.038], [0.954, 5.118, 21.724], [3.487, 1.613, 21.919], [6.249, 3.37, 23.676], [5.89, 1.335, 19.665], [3.808, -0.138, 23.732], [5.479, 8.162, 19.728], [6.578, 4.14, 14.17], [9.246, 7.933, 17.416], [7.573, 2.948, 20.072], [7.622, -0.133, 22.209], [1.378, 9.012, 17.789], [8.733, 5.117, 21.923], [6.248, 6.86, 23.672], [6.892, 9.993, 16.613], [7.619, 3.367, 22.204], [1.116, 8.65, 19.713], [4.955, 1.614, 23.308], [0.935, 10.29, 13.292], [6.209, 1.62, 21.725], [8.569, -0.116, 17.69], [0.998, 6.866, 23.685], [6.209, 8.61, 21.719], [2.37, 3.364, 22.203], [2.371, -0.137, 22.205], [3.271, 5.707, 15.186], [3.071, 1.604, 18.032], [7.942, 8.766, 11.573], [10.408, 9.597, 16.361], [8.253, 9.884, 15.124], [9.194, 6.496, 11.179], [3.656, 2.681, 15.286], [1.035, 0.313, 10.868], [2.44, 1.192, 14.258], [1.376, 8.02, 13.262], [2.144, -0.064, 20.08], [5.775, 8.483, 13.093], [10.615, 1.162, 15.18], [3.472, 9.896, 17.553], [8.775, 4.541, 12.804], [0.253, 7.512, 15.29], [0.992, 5.742, 17.99], [3.544, 2.11, 9.496], [6.854, 4.76, 18.973], [6.123, 4.134, 16.785], [9.198, 0.514, 13.447], [3.452, 7.784, 14.107], [5.221, 9.208, 15.672]]}, "run_times": ["melt and quench of 2 cells with the learned potential PET-MAD, 64 runs (167 atoms): 2,707 to 6,148 s each on 4 vCPUs (AMD EPYC, Intel Xeon).", "r²SCAN relaxation in VASP, 127 runs (167 atoms): 1,610 to 22,745 s each on 16 vCPUs (AMD EPYC, Intel Xeon).", "HSE06 single point in VASP, 4 runs (167 atoms): 1,684 to 2,945 s each on 16 vCPUs (AMD EPYC, Intel Xeon).", "r²SCAN relaxation in VASP, with no result as it passed its time limit: 24,004 s on 16 vCPUs (Intel Xeon)."]}